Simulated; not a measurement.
{"molecule": "La(allyl)3", "what": "The cross section and rate for the ionisation of tris(allyl)lanthanum by electrons, with its polarisability, in the gas", "formula": "C9H15La", "ligands": {"allyl": "allyl"}, "about": "Each species is calculated as one molecule in vacuum, in its lowest form found. Molecules are chosen to fill series, and some have never been made.", "series": ["The ions of M(allyl)3, in the gas", "The ions of LaX3, in the gas"], "method": {"structure": "The lowest form found of the neutral, a singlet, from starts that the learned potential OrbMol-v2 proposed. It was relaxed in ωB97X-D3(BJ), in PySCF.", "cross_section": "The binary-encounter-Bethe (BEB) model of Kim and Rudd (Phys. Rev. A 50, 3954), a formula with no fitted constant, on the binding and kinetic energies of Hartree–Fock orbitals from PySCF 2.15.1. Those are in def2-TZVP. The level with the largest share (63%) of the orbital that ωB97X-D3(BJ)'s ion lacks is moved to ωB97M-V's vertical ionisation energy, as is any that lies above that, and the others keep Hartree–Fock's energies, which are often too deep. The rates depend strongly on those levels, so they're rougher than the peak. It's the total over all the ions that a collision gives, but leaves out excitation followed by autoionisation. Orbitals of like energies are listed together. Atoms beyond Ne have that basis uncontracted, and SBKJC core potentials, after Huo and Kim (Chem. Phys. Lett. 319, 576). Ionisation from those cores is left out.", "on_G₀W₀'s_levels": "The same sum, on ωB97X-D3(BJ)'s orbitals in that basis, with their binding energies from PySCF's G₀W₀ (density-fitted, by analytic continuation), and with no level moved. Each estimates a band of the photoelectron spectrum, without spin–orbit coupling, though beyond about 20 eV a real band often breaks up into satellites. Levels that DFT puts deeper than 40 eV only keep DFT's energies, and are marked so. A level's make-up is Löwdin's, in the free atoms' orbitals.", "dipole_and_polarisability": "ωB97M-V without its VV10 term, in PySCF, with all electrons in x2c-TZVPPall and diffuse functions. The polarisability is the electronic part alone, from the dipole in small static fields."}, "checks_against_measurements": ["On 1 measured peak cross section of a transition metal's compound, BEB on Hartree–Fock's levels is off by 0.30 Å² (2.0%), but that is too few to judge. BEB on G₀W₀'s levels is off by 9.7%.", "The rates, and the cross sections away from the peak, aren't checked.", "On 23 measured first photoelectron bands of transition metals' compounds (mostly closed shells), G₀W₀ is off by a mean of 0.25 eV (2.6%) and at most 0.7 eV, which passes the limit of 5% that was set beforehand. Their deeper levels aren't checked.", "On 16 measured polarisabilities (of hydrides, halides, three metallocenes and OsO4), ωB97M-V is off by a mean of 0.31 Å³ (3.6%), which passes the limit of 6% that was set beforehand, as do its trends. It had no case like this one, so this counts as unchecked."], "vertical_ionisation_energy_eV": {"ωB97M-V": 7.4, "PBE0-D3(BJ)": 6.98, "r²SCAN-D4": 6.8, "B2GP-PLYP-D3(BJ)": 7.36}, "Hartree–Fock_orbitals_[binding_eV,kinetic_eV,electrons]": [[7.5, 27.5, 2, "moved to the ionisation energy"], [7.9, 27.0, 4], [11.5, 28.4, 4], [12.3, 25.5, 2], [13.7, 29.2, 6], [14.3, 31.2, 6], [15.9, 31.3, 6], [17.4, 27.2, 6], [20.4, 31.6, 6], [24.5, 37.4, 6], [26.4, 30.1, 4], [27.1, 25.7, 2], [29.2, 37.7, 2], [29.8, 33.3, 4], [47.7, 16.9, 2], [305.3, 435.9, 18]], "BEB_cross_section_Å²": {"8 eV": 0.241, "10 eV": 1.91, "12 eV": 3.51, "15 eV": 6.48, "20 eV": 12.1, "30 eV": 20.3, "50 eV": 27.1, "70 eV": 28.2, "100 eV": 27.1, "200 eV": 21.1, "500 eV": 12.2, "1000 eV": 7.36}, "its_peak": {"eV": 70, "Å²": 28.2}, "BEB_rate_coefficient_for_Maxwellian_electrons_m³_per_s": {"kT = 2 eV": {"value": 2e-15, "with_the_methods'_highest_and_lowest_ionisation_energies": [2e-15, 2.4e-15]}, "kT = 3 eV": {"value": 1.1e-14, "with_the_methods'_highest_and_lowest_ionisation_energies": [1.1e-14, 1.2e-14]}, "kT = 5 eV": {"value": 5.1e-14, "with_the_methods'_highest_and_lowest_ionisation_energies": [5.1e-14, 5.5e-14]}, "kT = 10 eV": {"value": 2.2e-13, "with_the_methods'_highest_and_lowest_ionisation_energies": [2.2e-13, 2.3e-13]}}, "on_G₀W₀'s_levels": {"G₀W₀_levels_[binding_eV,kinetic_eV,electrons,make-up]": [[7.3, 28.8, 2, "87% C 2p"], [7.6, 28.1, 4, "78% C 2p"], [10.7, 30.0, 4, "84% C 2p"], [11.4, 26.9, 2, "87% C 2p"], [12.7, 29.6, 6, "56% C 2p, 40% H 1s"], [13.1, 32.4, 6, "66% C 2p, 32% H 1s"], [14.4, 31.3, 6, "70% C 2p, 25% H 1s"], [15.8, 27.7, 6, "64% C 2p, 27% H 1s"], [18.2, 32.1, 6, "37% C 2p, 33% H 1s"], [21.1, 38.4, 6, "46% C 2s, 25% C 2p"], [23.5, 36.2, 4, "44% La 5p, 37% C 2s"], [24.2, 34.1, 2, "40% La 5p, 39% C 2s"], [25.0, 29.4, 2, "52% La 5p, 29% C 2s"], [25.8, 27.9, 4, "49% La 5p, 31% C 2s"], [43.1, 17.2, 2, "94% La 5s", "DFT's"], [279.3, 435.5, 18, "99% C 1s", "DFT's"]], "BEB_cross_section_Å²": {"8 eV": 0.396, "10 eV": 2.12, "12 eV": 4.0, "15 eV": 7.8, "20 eV": 14.6, "30 eV": 24.0, "50 eV": 31.0, "70 eV": 32.0, "100 eV": 30.6, "200 eV": 23.6, "500 eV": 13.5, "1000 eV": 8.12}, "its_peak": {"eV": 67, "Å²": 32.1}, "BEB_rate_coefficient_for_Maxwellian_electrons_m³_per_s": {"kT = 2 eV": 2.4e-15, "kT = 3 eV": 1.3e-14, "kT = 5 eV": 6.1e-14, "kT = 10 eV": 2.6e-13}, "agreement": "Its first level, at 7.33 eV, is 1% below ωB97M-V's vertical ionisation energy. Its peak is 14% above that on Hartree–Fock's levels, and its rate at kT = 3 eV is 18% above theirs."}, "in_ωB97M-V": {"dipole_moment_D": 1.4, "mean_polarisability_Å³": 24.2}, "atoms_in_ωB97X-D3(BJ)_Å": "La 0.000 0.000 0.000; C -1.474 0.954 2.106; C -1.983 -0.316 1.888; C -1.217 -1.499 1.813; H -0.514 1.074 2.628; H -2.116 1.837 2.070; H -3.017 -0.376 1.517; H -0.291 -1.550 2.412; H -1.719 -2.460 1.664; C -1.943 1.170 -1.542; C -1.024 0.694 -2.463; C -0.535 -0.629 -2.517; H -2.641 0.473 -1.058; H -2.214 2.227 -1.505; H -0.467 1.447 -3.039; H -1.207 -1.439 -2.185; H 0.173 -0.913 -3.301; C 2.548 0.520 0.506; C 1.952 1.756 0.839; C 1.131 2.498 0.007; H 2.806 0.343 -0.553; H 3.203 0.023 1.227; H 1.952 2.029 1.904; H 0.636 3.405 0.359; H 1.212 2.382 -1.084", "run_times": ["ωB97X-D3(BJ) relaxations of a neutral species, with its vibrations, and its single points in four functionals and with spin–orbit coupling, and its ions at that structure, its Hartree–Fock orbitals and its dipole in small fields, in PySCF (25 atoms): 1,804 s on 16 vCPUs (AMD EPYC).", "ωB97X-D3(BJ) single points of a neutral and its cation, with the neutral's Hartree–Fock orbitals and G0W0 levels, in PySCF (25 atoms): 179 s on 16 vCPUs (AMD EPYC)."]}